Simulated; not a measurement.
{"formula": "Nb2O5", "space_group": "C2/c", "property": "point defect", "of": {"defect": "S on O's site", "site": ["O", "8f", 0.1099, 0.4453, 0.9733]}, "method": {"name": "DD-RSH-CAM supercell at one k-point, with the atoms relaxed from where r²SCAN left them after a search in PBEsol, and corrected for its size, with r²SCAN's changes of energy in a larger supercell of 168 atoms", "program": "VASP 6.6.1, with our DFT code for the band gap and the permittivities, and pydefect 0.10.1 for the correction", "known_error": "This sort of defect wasn't checked systematically, but donors' levels deeper than 0.1 eV were 0.4 eV from measured ones on average, and anion vacancies' 0.2 eV; those tests had no larger supercell and no relaxation in the hybrid."}, "notes": ["No charge more positive than +4 was calculated, though it may reach one, so a level may be missing. An electron that might trap itself beside it wasn't sought. Only the nearest neighbours are listed, so longer bonds may be left out. An element's sites are numbered in the order in which the structure lists them.", "The remaining notes are on the crystal's structure and ground state.", "In a wide-gap oxide of Ti, V, Nb, Ta, Mo or W, the gap in r²SCAN is typically 0 to 15% below the measured edge of absorption, by our tests."], "structure": {"cell": {"a": 12.795, "b": 4.893, "c": 5.579, "beta": 104.56}, "sites": [["Nb", "8f", 0.1403, 0.2423, 0.251], ["O", "4e", 0, 0.1058, 0.25], ["O", "8f", 0.1099, 0.4453, 0.9733], ["O", "8f", 0.2055, 0.07, 0.6281]], "relaxed_in": "r²SCAN", "starting_structure": "a measured one from the Crystallography Open Database"}, "values": {"host_band_gap_eV": 4.9, "stable_charges": [4, 0], "further_charges_may_be_stable": true, "transition_levels": [{"charges": "+4/0", "above_valence_band_eV": 3.37, "below_conduction_band_eV": 1.54}]}, "ground_state": {"method": "r²SCAN", "program": "our DFT code", "energy_above_hull_meV_per_atom": 0, "magnetic_order": "none"}, "notes_on_the_results": {"notes": ["Charges from +4 to −2 were calculated, in a supercell of 70 atoms whose images lie 9.7 Å apart. There, at one mean-value k-point, away from Γ, VASP relaxed 119 defect structures with PBEsol, and then, with r²SCAN, the best at each charge that the defect held. A relaxation stops, often at its first step in the second functional, once it is predicted to gain under 4 meV more in the first or 8 meV in the second, and that gain is counted. One that runs out of steps may have up to 50 meV left. The size correction (after Kumagai and Oba) uses a static permittivity of 17 to 58 by axis. Each of three sites of O had its own search through the charges. The numbers here are for the site O2, on which the defect costs least in r²SCAN, to within 0.1 eV, in mid-gap.", "VASP then relaxed the perfect cell and five of the defect's structures in DD-RSH-CAM, on the same lattice. The perfect cell's atoms moved by up to 0.09 Å, which gained 0.52 eV, and the defect's structures were given the same moves beforehand. The valence-band top is the perfect cell's highest level, moved by r²SCAN's step from its k-point to the true top. The gap of 4.90 eV is DD-RSH-CAM's by our DFT code on r²SCAN's structure, plus the 0.04 eV by which relaxing widened it at the cell's k-point. DD-RSH-CAM's share of exact exchange falls from 100% at short range to 18% at long range, which is the inverse of the crystal's electronic permittivity, and is half way between at 0.3 Å. Where a band edge is made of d levels whose shell isn't full, DD-RSH-CAM's gap can be far too wide: by 1 to 3 eV in the monoxides from MnO to NiO (Liu et al., 2020, J. Phys.: Condens. Matter 32, 015502). In our tests it is 0.7 eV too wide in TiO₂, whose shell is empty, and in LiCoO₂, whose cobalt has no moment, it is 6.5 eV where HSE06 gives 4.2.", "With r²SCAN, VASP also relaxed the states that are stable or nearly so in a larger supercell, of 168 atoms whose images lie 12.8 Å apart, and corrected them likewise. That changed their energies by +0.24 eV at +4, +0.24 eV at +3, +0.13 eV at +2, −0.02 eV at +1 and −0.03 eV at 0. DD-RSH-CAM wasn't run in that cell, and its energies at those charges are given the same changes.", "As the Fermi level rises through the gap, the defect's charge goes from +4 to 0. (+4/0) lies 3.37 eV above the valence-band top and 1.54 eV below the conduction-band bottom. It takes more than one electron at once (negative U), and there the charge +3 lies 1.06 eV higher, +2 lies 0.27 eV higher and +1 lies 0.68 eV higher. No negative state was found to be stable in the gap.", "Counting from the valence-band top, the study from r²SCAN's energies, in HSE06's gap of 4.1 eV, has (+4/0) at 2.55 eV. That puts (+4/0) 1.52 eV below HSE06's conduction-band bottom.", "At a charge of 0, it has 2 Nb at 2.18 to 2.42 Å, where O had 2 Nb at 1.78 to 2.06 Å, and lies 0.5 Å off the site. At a charge of +4, it has 2 O at 1.52 to 1.55 Å, where O had 2 Nb at 1.78 to 2.06 Å, and lies 1.6 Å off the site, and one Nb atom has moved 1.5 Å away from the defect's site.", "At a charge of +2 it can rearrange, but the best such structure that was found misses being stable by 0.27 eV where it comes nearest: it has 1 O at 1.61 Å, where O had 2 Nb at 1.78 to 2.06 Å, and lies 0.8 Å off the site.", "The defect's own relaxation in DD-RSH-CAM gained 0.18 eV at +4, 0.17 eV at +3, 0.11 eV at +2, 0.04 eV at +1 and 0.03 eV at 0.", "The levels on the other sites are only for information, and are from r²SCAN's energies in the first supercell, counted from HSE06's valence-band top. On O1 it costs 1.24 eV more in mid-gap, and has (+4/0) at 2.20 eV. On O3 it costs 1.03 eV more in mid-gap, and has (+4/0) at 2.44 eV."]}, "run_times": {"this_property": ["Our DFT code, r²SCAN DFPT permittivity and Born charges with their ground state (14 atoms, 60 k-points, 60-point k-mesh for the density and further k-points of its own for the field's response): 11 s on 16 vCPUs (AMD EPYC).", "Our DFT code, RPA@r²SCAN dielectric matrix at one q-point with its ground state (14 atoms, 6 k-points, 705 empty bands, 150 eV screening cutoff): 11 s on 16 vCPUs (AMD EPYC).", "Our DFT code, DD-RSH-CAM single point (14 atoms, 36 k-points): 30 s on 16 vCPUs (AMD EPYC).", "Our DFT code, DD-RSH-CAM's screened stand-in single point with band energies (14 atoms, 36 k-points, bands at 7 k-points): 64 s on 16 vCPUs (AMD EPYC).", "Our DFT code, r²SCAN single point (14 atoms, 60 k-points): 4 s on 4 vCPUs (AMD EPYC).", "Our DFT code, HSE06 single point with band energies (14 atoms, 36 k-points, bands at 7 k-points): 54 s on 16 vCPUs (AMD EPYC).", "Our DFT code, r²SCAN single point with band energies (14 atoms, 120 k-points, bands at 4 k-points): 5 s on 4 vCPUs (AMD EPYC).", "Our DFT code, r²SCAN DFPT Γ-point phonons, permittivity and Born charges with their ground state (14 atoms, 60 k-points, 60-point k-mesh for the density and further k-points of its own for the field's response): 16 s on 16 vCPUs (AMD EPYC).", "pydefect, finite-size charge corrections, 138 runs: 2 to 3 s each on 4 vCPUs, summing to 5.0 min.", "Its runs, timed or not, include those on the perfect crystal, and the semilocal search for the defect's structures."]}}